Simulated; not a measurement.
{"formula": "GaN", "space_group": "P6_3mc", "property": "a first look at the phonon spectrum and its stability", "method": {"name": "harmonic phonons in a learned potential, starting from the crystal as relaxed in r²SCAN", "program": "the learned potential PET-OMAD", "settings": {"potential": "PET-OMAD"}, "run_in": "PET-OMAD", "by_quantity": ["standard entropy: PET-OMAD, harmonic, on a structure that the potential relaxed and DFT didn't, at 298 K", "heat capacity: PET-OMAD, harmonic, at constant volume, on a structure that the potential relaxed and DFT didn't, at 298 K", "highest phonon at Γ without LO–TO splitting: PET-OMAD, harmonic, on a structure that the potential relaxed and DFT didn't"], "in_general": "The potential, and not DFT, relaxes the crystal. Force constants come from moving each atom in a supercell. A potential has no electric fields or spins, so the LO–TO splitting is missing. In PET-MAD, 14 of 217 non-magnetic crystals known at room temperature have imaginary modes, and nine in ten of the stable ones' entropies lie within 8% of measured ones (CRC Handbook; Robie and Hemingway, 1995). The potential gives the forces, and no DFT is run. Our own scripts relax the crystal, and find the force constants and frequencies at the calculated wavevectors. phonopy interpolates, and the scripts sum over its modes."}, "notes": ["Dispersion: every mode's frequency in cm⁻¹ along three lines from Γ, in the reciprocal axes of the conventional cell, up to the wave that doubles the primitive cell. A point with * is interpolated."], "values": {"has_no_imaginary_phonon_by_a_learned_potential": true, "lowest_optical_phonon_at_Γ_(negative_if_imaginary)_by_a_learned_potential_in_cm⁻¹": 132, "highest_phonon_at_Γ_without_the_LO_shift_by_a_learned_potential_in_cm⁻¹": 674, "lowest_phonon_among_the_waves_that_double_the_cell_(negative_if_imaginary)_by_a_learned_potential_in_cm⁻¹": 101, "most_imaginary_phonon_(negative_or_0_if_there_is_none)_by_a_learned_potential_in_cm⁻¹": 0, "top_of_the_phonon_spectrum_by_a_learned_potential_in_cm⁻¹": 707, "mean_phonon_frequency_by_a_learned_potential_in_cm⁻¹": 404, "ratio_of_the_lowest_phonon_gap's_upper_edge_to_its_lower_(1_if_there_is_no_gap)_by_a_learned_potential": 1.59, "zero-point_energy_by_a_learned_potential_in_meV_per_atom": 75.2, "vibrational_entropy_at_298_K_by_a_learned_potential_in_J/(K·mol_of_atoms)": 16.8, "harmonic_heat_capacity_at_298_K_by_a_learned_potential_in_J/(K·mol_of_atoms)": 17.9}, "structure": {"cell": {"a": 3.183, "c": 5.183}, "sites": [["Ga", "2b", "1/3", "2/3", 0], ["N", "2b", "1/3", "2/3", 0.3769]], "relaxed_in": "r²SCAN", "starting_structure": "a calculated one from the Materials Project"}, "notes_on_the_results": {"notes": ["Harmonic phonons in the learned potential PET-OMAD, which learned PBEsol, from moving each atom in a supercell at least 12 Å across. The potential itself relaxed the crystal, to 11.38 Å³ per atom, and every value here is for that structure, which DFT didn't relax. The potential has no electric fields, so a polar insulator's LO–TO splitting is missing, and the top of its spectrum may be too low.", "Stability: no mode is imaginary at the wavevectors that were calculated, and the interpolation finds none between them, though it can miss a weak instability to a uniform strain.", "At Γ the optical modes are at 132 (×2), 322, 520, 536 (×2), 545 (×2) and 674 cm⁻¹. The whole spectrum's top is 707 cm⁻¹.", "On the zone's boundary, where a wave doubles the cell, the lowest mode at each point is 101 cm⁻¹ at A, 129 cm⁻¹ at M and 163 cm⁻¹ at L. The softest has 86% of its kinetic energy on Ga and 14% on N, and moves the atoms mostly perpendicular to c. Ga moves furthest.", "Branches, with each element's share of their kinetic energy: 6 from 0 to 327 cm⁻¹ (93% Ga); 6 from 520 to 707 cm⁻¹ (93% N). The gap between them is 193 cm⁻¹ wide, and the frequency of its upper edge is 1.59 times that of its lower edge.", "The mean frequency is 404 cm⁻¹. By element it is 233 for Ga and 576 for N. At 298 K the root-mean-square displacement along one axis, averaged over all directions, is 0.061 Å for Ga and 0.064 Å for N.", "The zero-point energy is 75.2 meV per atom, and the vibrational free energy, with it, is 53 meV per atom at 298 K, −24 at 600 K and −180 at 1000 K. At 298 K the entropy is 16.8 and the heat capacity at constant volume 17.9 J/(K·mol of atoms), which is 72% of 3R. These leave out anharmonicity, thermal expansion and any part of the electrons or spins.", "Along (ζ, 0, 0), ζ = 0: 0 (×3), 132 (×2), 322, 520, 536 (×2), 545 (×2), 674; ζ = 1/8*: 54, 56, 110, 140, 169, 311, 525, 539, 553, 569, 606, 669; ζ = 1/4: 100, 109, 164, 203, 220, 293, 537, 545, 569, 609, 659, 695; ζ = 3/8*: 123, 153, 181, 231, 270, 297, 551, 556, 580, 620, 651, 699; ζ = 1/2: 129, 173, 183, 224, 295, 307, 555, 568, 584, 618, 650, 670.", "Along (ζ, ζ, 0), ζ = 0: as above; ζ = 1/6*: 124, 133, 184, 217, 225, 289, 543, 568, 579, 611, 655, 694; ζ = 1/4: 169, 180, 218, 223, 263, 287, 567, 592, 609, 611, 641, 669; ζ = 1/3*: 200 (×2), 202, 230, 273 (×2), 589 (×2), 620, 621 (×2), 656; ζ = 1/2: 129, 173, 183, 224, 295, 307, 555, 568, 584, 618, 650, 670.", "Along (0, 0, ζ), ζ = 0: as above; ζ = 1/8*: 30 (×2), 65, 130 (×2), 315, 536 (×2), 544 (×2), 574, 676; ζ = 1/4: 58 (×2), 122, 125 (×2), 298, 537 (×2), 543 (×2), 662, 676; ζ = 3/8*: 82 (×2), 116 (×2), 175, 270, 539 (×2), 542 (×2), 674, 700; ζ = 1/2: 101 (×4), 227 (×2), 540 (×4), 688 (×2)."]}, "run_times": {"this_calculation": ["The learned potential PET-OMAD, relaxation, and finite-displacement phonons in a supercell (256 atoms, 24 displacements): 27 s on 4 vCPUs (AMD EPYC).", "phonopy, phonon spectrum and thermal properties from given force constants (4 atoms): 2 s on 4 vCPUs (AMD EPYC).", "phonopy, phonon dispersion from given force constants (4 atoms): 2 s on 4 vCPUs (AMD EPYC).", "Together these used 2.1 vCPU-minutes."]}}